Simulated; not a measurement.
{"formula": "Y2MnTe4", "space_group": "Fd-3m", "property": "lattice thermal conductivity", "of": {"temperature_K": 600}, "method": {"name": "the phonons' Boltzmann equation with three-phonon, four-phonon and isotope scattering but none by spins, and wave-like tunnelling between branches, on forces from r²SCAN+rVV10", "program": "The DFT code, phono3py 4.13 and FourPhonon 1.3, with our own scripts for the force constants", "known_error": "In our tests near 300 K, some in PBEsol, crystals that were too anharmonic for this method or had imaginary modes came out at 0.3 to 4 times the measured value."}, "notes": ["The crystal is taken as perfectly ordered, and any mixing of its elements on one kind of site, as in a solid solution, would usually lower the conductivity, and greatly if their masses differ widely.", "Wavevectors q are in the reciprocal axes of the conventional cell.", "The values leave out spin–orbit coupling.", "The remaining notes are on the crystal's structure and ground state.", "Without a U, the gap in r²SCAN+rVV10 of a compound with moments on an open d shell can be several times too narrow.", "With spin–orbit coupling a gap in r²SCAN+rVV10 is usually too narrow, so it needn't be nearer the real one than the gap without.", "r²SCAN+rVV10 can choose the wrong magnetic order, or give one to a crystal that really has none."], "caution": "Some of these results are doubtful; see the notes after them.", "values": {"conductivity_W_per_m_K": null}, "structure": {"origin_choice": 2, "cell": {"a": 12.391}, "sites": [["Y", "16c", 0, 0, 0], ["Mn", "8b", 0.375, 0.375, 0.375], ["Te", "32e", 0.2476, 0.2476, 0.2476]], "relaxed_in": "r²SCAN+rVV10", "starting_structure": "a calculated one from the Alexandria database"}, "ground_state": {"method": "r²SCAN+rVV10", "program": "dft", "energy_above_hull_meV_per_atom": 28, "magnetic_order": "antiferromagnetic"}, "notes_on_the_results": {"notes": ["The conductivity isn't settled, since in displacements as large as thermal motion's at 600 K the cubic forces are 30.3% of the harmonic ones, and we trust force constants of the lattice at rest only up to 30%. Its phonons' widths are on average 3.3% of their frequencies. The fitted force constants give no imaginary phonon.", "The solution itself came to 1.40 W/(m K), as a mean over directions. That and the figures below may be far off, and count as no values. In our tests, crystals that were too anharmonic mostly came out at 0.4 to 0.9 times their measured conductivities, but CuI at 4 times. The force constants were fitted to the forces in 22 randomly displaced supercells, with Born charges found by perturbation theory with PBEsol+U, on the crystal as relaxed in that, with a U of 3.9 eV on Mn.", "The forces are those of the antiferromagnetic state that was calculated, at 0 K. Its spins then have less symmetry than the crystal, so the fit averages the force constants over their domains, and misses the harmonic forces by 1.1%. Heat that the spins carry is left out, and so is their scattering of phonons. That scattering would lower the lattice's part, above all where the spins are disordered. In our test at 300 K, MnF₂, MnO and MnTe, and NiO and Fe₂O₃ with a U, came out at 0.7 to 1.4 times their measured conductivities, but Cr₂O₃ at 3.4 times.", "The heat capacity is 1.21 MJ/(m³ K). In displacements as large as classical thermal motion's, the cubic forces are 30% of the harmonic ones. The strongest bonds set that figure, which says little of a loosely held atom. Over all the modes, most of which carry little heat, the phonons' widths are on average 3.3% of their frequencies, and would be 1.9% without four-phonon scattering. Four-phonon collisions make 22% of the scattering of those that carry the heat.", "Half of the heat is carried by phonons below 26 cm⁻¹, and nine tenths below 68, in a spectrum that reaches 205. Half is carried by free paths of over 41 nm, in modes that hold 0.72% of the heat capacity. Half is carried by phonons that are faster than 1.6 km/s, and half by those that live longer than 20 ps. These medians follow whichever modes still carry the heat, so more scattering can raise them.", "By frequency, in steps of 20 cm⁻¹ from zero, the shares of the heat are 34, 40, 10, 9, 1 and 1%, with 5% above 120. By branch, counted from the lowest at each wavevector, the first 6 carry 22, 30, 23, 0, 1 and 5%, and the other 36 together 19%.", "These are the 8 modes with the largest shares of the heat on this mesh of 729 wavevectors, each with its number of equivalent wavevectors, its frequency, speed and lifetime, and their joint share: branch 3 at q = (1/9, 1/9, 1/9), ×8, 19 cm⁻¹, 3.6 km/s, 52 ps, 9.5%; branch 2 at q = (1/9, 1/9, 1/9), ×8, 8 cm⁻¹, 1.5 km/s, 140 ps, 4.3%; branch 1 at q = (1/9, 1/9, 1/9), ×8, 8 cm⁻¹, 1.5 km/s, 140 ps, 4.3%; branch 3 at q = (2/9, 0, 0), ×6, 20 cm⁻¹, 3.3 km/s, 41 ps, 4.2%; branch 3 at q = (1/3, 1/9, 1/9), ×24, 34 cm⁻¹, 3.0 km/s, 14 ps, 3.8%; branch 3 at q = (2/9, 2/9, 0), ×12, 30 cm⁻¹, 3.2 km/s, 21 ps, 3.5%; branch 2 at q = (2/9, 0, 0), ×6, 11 cm⁻¹, 1.8 km/s, 99 ps, 3.1%; branch 1 at q = (2/9, 0, 0), ×6, 11 cm⁻¹, 1.8 km/s, 99 ps, 3.1%. The modes nearest Γ also stand for the longer waves that the mesh misses, so their shares, and those of the lowest frequencies, depend on the mesh. The four-phonon rates are sampled at random, so the lifetime and share of a mode that is scattered mostly that way can be far off.", "It would be 27% higher without four-phonon scattering, the same with one isotope of each element, and the same by relaxation times. Tunnelling between modes gives 11% of it, or 0.15 W/(m K), which is left out of the shares of the heat above. Our own correction for the longest sound waves, which phono3py's mesh samples poorly, gives 12% of the conductivity. In grains of 100 nm, whose walls scatter every phonon, it is 0.96 W/(m K), or 69% as much. That includes 0.15 W/(m K) of tunnelling, which was calculated again with the walls' scattering added to the modes' widths. Of the heat in those grains, tunnelling aside, half is carried below 32 cm⁻¹ and nine tenths below 89, and the lowest three branches carry 64%. Tunnelling isn't calculated again for the mean values without four-phonon scattering and with one isotope of each element, but is held at 0.15 W/(m K).", "By the fitted force constants, the lowest optical mode at Γ is 40 cm⁻¹, with 69% of its kinetic energy on Te and 31% on Y; and the lowest mode of the waves that double the cell, at L, is 27 cm⁻¹, moving the atoms mostly across the wavevector, with 71% of its kinetic energy on Te and 26% on Y. Under 40 cm⁻¹ the fit can be off by tens of cm⁻¹, and can hide a weak instability. A mode can be low because its atoms are heavy, so these shares needn't show which atom is held most loosely.", "A separate calculation of its harmonic spectrum, by frozen waves, found no imaginary mode at its own wavevectors.", "The remaining notes are on the crystal's structure and ground state.", "The ground state's band edges weren't searched for again with spin–orbit coupling, so its gap with that may be too wide."]}, "run_times": {"this_property": ["Drawing of randomly displaced supercells: 1 s on 4 vCPUs (AMD EPYC).", "r²SCAN+rVV10 single point, 26 runs (spin-polarised): from 62 s (84 atoms, 4 k-points) to 6.1 min (140 atoms, 2×2×2 k-mesh) on 16 vCPUs (AMD EPYC), summing to 49 min.", "PBEsol+U single point, 2 runs (28 atoms, 18 k-points, spin-polarised): 29 to 44 s each on 4 vCPUs (AMD EPYC).", "PBEsol+U single point, 2 runs (28 atoms, spin-polarised): 19 s (36 k-points) and 34 s (64 k-points) on 16 vCPUs (AMD EPYC).", "PBEsol+U search for the lowest filling of the orbitals (28 atoms, 4 k-points, spin-polarised, light settings): 21 s on 4 vCPUs (AMD EPYC).", "PBEsol+U relaxation (28 atoms, 36 k-points, spin-polarised, 5 steps): 40 s on 16 vCPUs (AMD EPYC).", "PBEsol+U single point with band energies, 2 runs (28 atoms, 36 k-points, spin-polarised): 30 s (bands at 4 k-points) and 76 s (bands at 52 k-points) on 16 vCPUs (AMD EPYC).", "PBEsol+U DFPT permittivity and Born charges with their ground state (28 atoms, 36 k-points, further k-points of its own for the field's response, spin-polarised): 19 min on 16 vCPUs (AMD EPYC).", "phono3py and FourPhonon, phonon Boltzmann transport with three-phonon scattering and randomly sampled four-phonon processes, after a fit of force constants to given forces (14 atoms, 729 three-phonon q-points): 91 s on 16 vCPUs (AMD EPYC).", "Together these used 19 vCPU-hours."]}}